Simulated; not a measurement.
{"formula": "TlCu2SnF8", "space_group": "P-1", "property": "refractive index and optical absorption", "method": {"name": "r²SCAN by independent particles, moved to HSE06's gap, without excitons, local fields, phonons or spin–orbit coupling", "program": "dft", "known_error": "Our tests don't cover a spectrum that fails its checks."}, "notes": ["Coordinates of k are in the reciprocal axes of the conventional cell.", "The remaining notes are on the crystal's structure and ground state.", "r²SCAN can choose the wrong magnetic order, or give one to a crystal that really has none."], "caution": "Some of these results are doubtful; see the notes after them.", "values": {"refractive_index_at_589_nm": null, "onset_of_direct_absorption_at_1_per_μm_eV": null}, "structure": {"cell": {"a": 4.933, "b": 5.298, "c": 7.886, "alpha": 71.54, "beta": 73.7, "gamma": 72.8}, "sites": [["Tl", "1a", 0, 0, 0], ["Cu", "2i", 0.41, 0.4924, 0.206], ["Sn", "1b", 0, 0, 0.5], ["F", "2i", 0.1784, 0.7676, 0.7085], ["F", "2i", 0.3009, 0.8006, 0.3304], ["F", "2i", 0.239, 0.2677, 0.4458], ["F", "2i", 0.4008, 0.2974, 0.0288]], "relaxed_in": "r²SCAN", "starting_structure": "a calculated one from the Alexandria database"}, "ground_state": {"method": "r²SCAN", "program": "dft", "energy_above_hull_meV_per_atom": 79, "magnetic_order": "ferromagnetic", "kind_of_order_is_decided_in_this_method": false}, "notes_on_the_results": {"notes": ["The unshifted direct gap is under 0.15 eV. The dipoles grow as one over that gap, and a shift doesn't shrink them, so the absorption near the edge can be far too high. So none of the figures in these notes is given as a value.", "Optical spectrum by independent particles, in the DFT code with r²SCAN, without excitons, local fields, phonons or spin–orbit coupling. Every transition is moved up by 0.46 eV, which makes the least direct gap 0.57 eV, as in HSE06. The band gap in HSE06 is 0.52 eV, and without phonons nothing is absorbed between the two.", "The transition across r²SCAN's least direct gap, at a point near k = (0.24, 0.35, −0.2), is weak: its Kane energy 2|p|²/m is 0.03 eV, as a mean over polarisations. No transition at that point up to 3.0 eV higher has a mean Kane energy of 1 eV. But absorption is strong just above that gap, from transitions at other k-points, so this one doesn't describe the edge, which is given no Kane energy.", "Averaged over polarisations, absorption reaches 1 per μm (10⁴ cm⁻¹) at 0.57 eV, which is 0.06 eV above the band gap of 0.52 eV, and 10 per μm at 0.59 eV. At 589 nm (2.10 eV) it is 0.98 per μm.", "Some polarisation reaches 1 per μm at 0.57 eV, and at 0.69 eV all of them do, a spread of 0.12 eV. The first polarisation lies at 28° from c and the last at 29° from a, 82° apart.", "Up to 8 eV, the mean ε₂, smoothed by 0.1 eV, has peaks of 12 at 0.7 eV, 0.17 at 1.9 eV, 1.5 at 4.1 eV and 2.0 at 6.0 eV.", "With the ions held, the mean permittivity is 6.40 in the static limit, for a long-wave index of 2.53 and a birefringence of 1.808. At 589 nm the mean refractive index is 1.64 (1.38 at 29° from c, 1.68 at 24° from a and 1.84 at 41° from b), with a birefringence of 0.460. That photon's energy lies above the direct gap, so the index there is the real part of a complex one, and can change fast with the wavelength. The mean index rises by 0.0838 from 656 to 486 nm, for an Abbe number of 7.7, which doesn't count, since the crystal absorbs at or near those wavelengths.", "Sunlight (AM1.5G) offers 66.2 mA/cm² above the band gap of 0.52 eV, of which a film 500 nm thick on a mirror, with no reflection at its front, absorbs 29.8 by direct transitions. With only the radiative loss of a perfect absorber with that gap, the film's efficiency would be 6.5%.", "The shift exceeds the gap that it corrects, so the strength of the absorption near the edge is uncertain. In a magnet one shift for all transitions is crude, and those within an ion's own shell, which colour many such crystals, are missing. With Tl, spin–orbit coupling could lower the edge by anything from almost nothing to about 1.2 eV, and no value from this spectrum is corrected for that. If p, d or f levels of Tl form a band edge, spin–orbit coupling mixes them, which can brighten a weak or forbidden transition, though not one that parity forbids, and can shrink the spread between polarisations.", "The remaining notes are on the crystal's structure and ground state.", "The magnetic order is undecided, since the lowest states are too close to rank with confidence.", "Without a U, the gap in r²SCAN of a compound with moments on an open d shell can be several times too narrow."]}, "run_times": {"this_property": ["HSE06 single point with band energies, 3 runs (12 atoms, 60 k-points, spin-polarised): from 69 s (bands at 14 k-points) to 1.9 min (bands at 8 k-points) on 16 vCPUs (Intel Xeon), summing to 4.3 min.", "PBEsol+U single point, 2 runs (12 atoms, 18 k-points, spin-polarised): 11 to 13 s each on 4 vCPUs (Intel Xeon).", "PBEsol+U search for the lowest filling of the orbitals (12 atoms, 18 k-points, spin-polarised, light settings): 14 s on 4 vCPUs (Intel Xeon).", "r²SCAN single point with independent-particle optics (12 atoms, 540 k-points, 100 bands, k·p interpolation between the k-points, spin-polarised): 2.2 min on 16 vCPUs (Intel Xeon).", "r²SCAN single point with independent-particle optics (12 atoms, 540 k-points, 1 k-point for the optics, 15 empty bands, spin-polarised): 1.8 min on 16 vCPUs (Intel Xeon).", "Together these used 2.3 vCPU-hours."]}}